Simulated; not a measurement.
{"formula": "Y3Au3Sb4", "space_group": "I-43d", "property": "infrared spectrum", "method": {"name": "r²SCAN, from the harmonic vibrations at Γ and the Born charges", "program": "dft", "known_error": "In our tests of r²SCAN on 200 measured infrared and Raman lines of 41 crystals, half of the frequencies were within 1.6% and nine in ten within 7%, soft ones worst, but no intensity was compared with a measurement."}, "notes": ["By symmetry, the optical modes are A1 + 4E, seen in Raman spectra alone; 8T2, seen in both Raman and infrared spectra; and 3A2 + 7T1, seen in neither.", "Only a few kinds of bond are examined in naming a mode's motion, so it may also stretch others.", "The lines are at their harmonic, transverse frequencies. Stability away from Γ wasn't calculated. Intensities are areas, averaged over directions and for a mole of the formula as it's written. A relative one has the largest as 100, and is null where symmetry forbids the line. Only the main shares of the kinetic energy are given.", "The values leave out spin–orbit coupling."], "caution": "The crystal's structure or ground state is in some doubt; see the notes after the results.", "structure": {"cell": {"a": 9.908}, "sites": [["Y", "12a", 0.375, 0, 0.25], ["Au", "12b", 0.875, 0, 0.25], ["Sb", "16c", 0.0867, 0.0867, 0.0867]], "relaxed_in": "r²SCAN", "starting_structure": "a measured one from the Crystallography Open Database"}, "values": {"infrared_active_lines": 8, "strongest_line_cm-1": 135, "its_intensity_km_per_mol": 914, "total_intensity_km_per_mol": 1541, "highest_polar_longitudinal_frequency_cm-1": 169, "lines": [{"frequency_cm-1": 52, "symmetry": "T2", "relative_intensity": 8, "raman_active": true, "kinetic_energy": "Au 68%, Y 19%"}, {"frequency_cm-1": 54, "symmetry": "T1", "relative_intensity": null, "raman_active": false, "kinetic_energy": "Au 74%"}, {"frequency_cm-1": 60, "symmetry": "T2", "relative_intensity": 4, "raman_active": true, "kinetic_energy": "Au 67%, Sb 29%"}, {"frequency_cm-1": 69, "symmetry": "A2", "relative_intensity": null, "raman_active": false, "kinetic_energy": "Sb 38%, Y 32%, Au 30%"}, {"frequency_cm-1": 69, "symmetry": "T1", "relative_intensity": null, "raman_active": false, "kinetic_energy": "Au 81%, Sb 18%"}, {"frequency_cm-1": 69, "symmetry": "E", "relative_intensity": null, "raman_active": true, "kinetic_energy": "Au 63%, Sb 36%"}, {"frequency_cm-1": 93, "symmetry": "E", "relative_intensity": null, "raman_active": true, "kinetic_energy": "Y 92%"}, {"frequency_cm-1": 95, "symmetry": "A1", "relative_intensity": null, "raman_active": true, "kinetic_energy": "Sb 100%"}, {"frequency_cm-1": 102, "symmetry": "T1", "relative_intensity": null, "raman_active": false, "kinetic_energy": "Sb 75%, Y 21%"}, {"frequency_cm-1": 108, "symmetry": "T2", "relative_intensity": 1, "raman_active": true, "kinetic_energy": "Sb 62%, Au 27%"}, {"frequency_cm-1": 114, "symmetry": "T2", "relative_intensity": 19, "raman_active": true, "kinetic_energy": "Y 79%"}, {"frequency_cm-1": 119, "symmetry": "T1", "relative_intensity": null, "raman_active": false, "kinetic_energy": "Sb 59%, Y 40%"}, {"frequency_cm-1": 129, "symmetry": "A2", "relative_intensity": null, "raman_active": false, "kinetic_energy": "Y 60%, Sb 39%"}, {"frequency_cm-1": 133, "symmetry": "T2", "relative_intensity": 28, "raman_active": true, "kinetic_energy": "Y 53%, Sb 29%, Au 18%"}, {"frequency_cm-1": 134, "symmetry": "A2", "relative_intensity": null, "raman_active": false, "kinetic_energy": "Au 69%, Sb 23%", "motion": "stretches Au–Sb"}, {"frequency_cm-1": 135, "symmetry": "T1", "relative_intensity": null, "raman_active": false, "kinetic_energy": "Y 51%, Sb 28%, Au 21%"}, {"frequency_cm-1": 135, "symmetry": "T2", "relative_intensity": 100, "raman_active": true, "kinetic_energy": "Y 60%, Sb 38%"}, {"frequency_cm-1": 147, "symmetry": "E", "relative_intensity": null, "raman_active": true, "kinetic_energy": "Sb 95%", "motion": "stretches Au–Sb"}, {"frequency_cm-1": 147, "symmetry": "T2", "relative_intensity": 0, "raman_active": true, "kinetic_energy": "Y 35%, Sb 35%, Au 30%", "motion": "stretches Au–Sb"}, {"frequency_cm-1": 153, "symmetry": "T1", "relative_intensity": null, "raman_active": false, "kinetic_energy": "Sb 60%, Y 22%, Au 17%", "motion": "stretches Au–Sb"}, {"frequency_cm-1": 156, "symmetry": "T1", "relative_intensity": null, "raman_active": false, "kinetic_energy": "Y 52%, Sb 46%"}, {"frequency_cm-1": 168, "symmetry": "T2", "relative_intensity": 8, "raman_active": true, "kinetic_energy": "Sb 47%, Au 35%, Y 19%", "motion": "stretches Au–Sb"}, {"frequency_cm-1": 172, "symmetry": "E", "relative_intensity": null, "raman_active": true, "kinetic_energy": "Sb 62%, Au 37%", "motion": "stretches Au–Sb"}]}, "ground_state": {"method": "r²SCAN", "program": "dft", "energy_above_hull_meV_per_atom": 0, "magnetic_order": "none"}, "notes_on_the_results": {"notes": ["The Born charges, as means over directions and each element's atoms, are 3.33 for Y, −0.93 for Au and −1.80 for Sb. A line's dipole needn't follow from the mean Born charges, since their principal values run from 2.77 to 4.46 for Y and from −2.32 to −1.54 for Sb. A flat surface's strongest phonon polariton, at which the permittivity is −1, lies at 148 cm⁻¹.", "The remaining notes are on the crystal's structure and ground state.", "Without spin–orbit coupling, a narrow gap in r²SCAN of a compound of Sb, Te, Hg or Tl can be too wide as well as too narrow."]}, "run_times": {"this_property": ["r²SCAN DFPT Γ-point phonons, permittivity and Born charges with their ground state (20 atoms, 4×4×4 k-mesh, further k-points of its own for the field's response): 4.9 min on 16 vCPUs (AMD EPYC)."]}}